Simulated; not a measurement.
{"property": "core-level binding energies and their shifts (XPS)", "surface": "α-cristobalite SiO₂(101) with 4.9 single silanols per nm²", "species": "What this step leaves on the surface.", "step": "Ligand's removal by a hydrogen atom, on α-cristobalite SiO₂(101) with 4.9 single silanols per nm²: first Si₂Cl₆ binds at O–H and loses Cl as HCl; and in this step an H atom takes the grafted group's Cl, as HCl", "equation": "O–Si(SiCl₃)Cl₂* + H → O–Si(SiCl₃)Cl* + HCl", "notation": "A star marks what is bound to the surface. The atoms before a grafted atom count the surface's hydrogens that its ligands have taken, and it may be bonded to more. SiCl₃ is trichlorosilyl.", "molecules": ["Si₂Cl₆, hexachlorodisilane (HCDS)", "H, hydrogen atom", "HCl, hydrogen chloride"], "structure_from": "r²SCAN+rVV10 in our DFT code relaxed it, after a search with a learned potential. In that functional the step's energy is +0.23 eV, where a negative one is downhill. That doesn't show that the step occurs, and the product may have lower forms.", "series": ["Core levels after a step on several surfaces: first Si₂Cl₆ binds at X–H and loses Cl as HCl; and in this step an H atom takes the grafted group's Cl, as HCl, changing the surface", "Core levels after a step on α-cristobalite SiO₂(101) with 4.9 single silanols per nm²: first a precursor of Si binds at O–H and loses Cl as HCl; and in this step an H atom takes the grafted group's Cl, as HCl, changing the rest of the precursor"], "slab": "The slab was cut from the bulk crystal, with two sheets of tetrahedra. Its lowest layers are held at the bulk's places, and their cut bonds are capped with H. Its top was annealed with the learned potential PET-MAD-S 1.6, and r²SCAN+rVV10 then chose among several forms. Here its cell has 64 O, 34 Si, 15 H and 4 Cl in all, on 1.63 nm², which makes 0.61 of the added species per nm².", "definition": "A binding energy is the energy that takes one electron out of that atom's core shell, with the other electrons relaxed and the nuclei held, as in the main line of an X-ray photoelectron spectrum (XPS). It counts from the clean face's vacuum level, with the substrate's own lines held where they are on the clean face, as spectra are aligned in practice. A measured spectrum counts from the sample's Fermi level, and so lies several eV lower, so it's the distances between the lines here, the substrate's included, that compare with one. A shift is this line less the other, so that a positive one is a higher binding energy. Its initial-state part is the change in the depth of the shell's Kohn–Sham level without a hole, and its final-state part is the rest, which is negative where the hole is better screened. Satellites, multiplets and vibrations are left out.", "method": "Plane-wave PAW DFT in VASP 6.6.1, in r²SCAN, HSE06 and PBEsol, all on that one structure, with a cutoff of 450 eV, real-space projectors, Gaussian smearing of 0.05 eV, the Γ point, and the Coulomb kernel cut off across the vacuum. The PAW files are O, Si_GW, H and Cl_GW. Each energy is the difference of two self-consistent total energies, with and without the hole (ΔSCF). The hole is spherical and has no spin, and the rest of the core is frozen. The runs are spin-polarised, with the total moment held at 1 μB. The electron leaves the slab. Our own classical correction turns the thin slab, with a hole in every cell, into a thick solid with one hole. It treats the hole as a charge in a layered dielectric (after Komsa and Pasquarello, Phys. Rev. Lett. 110, 095505, 2013), whose permittivity is the slab's own answer to a field in r²SCAN. With a hole the bands' fillings are held, with few or no empty bands, so VASP's warnings of too few bands and of their order are expected. The energy is minimised until a step gains under 3 meV, or for at most 21 steps (twice, if those still gain over 30), in PBEsol from the ground state's orbitals, and then in each other functional from the last one's. That aims at the state which grows out of the ground state, though where the hole pulls an empty level down, electrons can drift into it. Charges are Bader's, from critic2, and count the hole's own. They're only a rough guide to a shift, since a hole makes its atom's basin swell, and the border between two atoms of one element moves easily. So a species' gain of Bader electrons overstates what the hole draws from the slab, most of all where its atom is bonded to the surface. A bond here is a distance within about 0.4 Å of the sum of two covalent radii. For H that is 0.3 Å, so a line's fragment may be named without an H that bridges to the surface.", "scale": "The calculation gives only differences, so each functional is made to match one measured line of each element, which no shift depends on: Si 2p3/2 at 107.1 eV in SiH4 gas (our estimate from the 107.3 eV that Ozaki et al., 2016 give for Si 2p, which we take for the doublet's centre); Cl 2p3/2 at 207.39 eV in HCl gas (as given by Beach, 1985); O 1s at 539.9 eV in H2O gas (as given by Ozaki et al., 2016).", "known_errors": "Our lab check was on OH, water and small molecules on oxides, half of them on TiO₂. r²SCAN missed 14 measured shifts between two lines of one element in one sample by 0.30 eV on average, or 11% of their mean size (HSE06 by 0.31 eV and PBEsol by 0.29 eV), and by 1.1 at most, and had the right sign in 14 of the 14 of 0.2 eV or more. It missed 4 distances between lines of unlike elements by 0.34 eV on average, or 0.16% (HSE06 by 0.26 eV and PBEsol by 0.53 eV), and by 0.5 at most. That met our own marks. It had no case like this one, with such a species on this sort of substrate, so these values' errors may be larger. On the molecules by which we chose the PAW files, r²SCAN's shifts differed on average from those of all-electron PySCF, whose whole core relaxes, by 0.18 eV for Si (7%; 6 molecules; 0.11 eV in the final-state part alone), 0.09 eV for Cl (3%; 7 molecules; 0.03 eV in the final-state part alone) and 0.03 eV for O (2%; 8 molecules; 0.05 eV in the final-state part alone). In tests on a few insulators and semiconductors, a line moved by 0.03 eV on average and 0.16 at most with the holes twice as far apart, at the same coverage (21 holes, in PBEsol); by 0.03 eV on average and 0.10 at most with a thicker slab (9 holes, in PBEsol); by 0.01 eV on average and 0.08 at most with a finer k-mesh (15 holes, in PBEsol); by 0.03 eV on average and 0.13 at most with a cutoff of 600 eV and exact projectors (9 holes, in r²SCAN). Between our thin slabs of one compound, the distance of the substrate's own lines from each other varies by up to about 0.4 eV (0.7 in SrTiO₃). No shift of a surface species from a free molecule was checked against measurements, and such a one also has the error of the face's vacuum level. The lines are for this coverage, and include the field of the species in the other cells. In three PBEsol tests outside metals, a quarter of the coverage moved a line by 0.14 to 0.37 eV, or 14 to 27% of the species' change to the vacuum level. A line also depends on its structure: bonds 0.02 Å shorter moved one molecule's Hf 4f by 0.22 eV.", "substrate": {"about": "Its own lines are of a hole on one atom near the clean slab's middle, which is only 4 Å under its outermost atoms, moved by their initial-state shifts to the mean of that element's atoms there.", "binding_energy_eV": {"Si 2p3/2": {"r²SCAN": 108.64, "HSE06": 108.69, "PBEsol": 108.4}, "O 1s": {"r²SCAN": 537.97, "HSE06": 537.95, "PBEsol": 537.94}}, "electronic_permittivity_in_the_slab's_middle_in_r²SCAN": 2.2, "change_of_the_vacuum_level_from_the_clean_face's_in_r²SCAN_eV": -0.05}, "lines": [{"line": "Si 2p3/2", "atom": "Si1", "which_is": "Si in Cl4Si2, bonded to Cl and Si, and to O of the surface", "atoms_like_it_with_itself": 1, "bond_lengths_ang": {"Cl": [2.05], "Si": [2.36], "surface O": [1.62]}, "height_over_the_clean_face's_outermost_heavy_atom_ang": 1.6, "binding_energy_eV": {"r²SCAN": 107.75, "HSE06": 107.87, "PBEsol": 107.63}, "shifts": [{"from": "the substrate's own line", "eV": {"r²SCAN": -0.89, "HSE06": -0.82, "PBEsol": -0.77}, "initial-state_part_in_r²SCAN_eV": -0.15, "final-state_part_in_r²SCAN_eV": -0.74}, {"from": "free Si2Cl6's Si bonded to 3 Cl and Si", "eV": {"r²SCAN": -1.43, "HSE06": -1.42, "PBEsol": -1.42}, "initial-state_part_in_r²SCAN_eV": -0.95, "final-state_part_in_r²SCAN_eV": -0.48}], "in_r²SCAN": {"bader_charge_without_and_with_the_hole_e": [1.69, 1.24], "species'_gain_of_bader_electrons_with_the_hole": 0.25, "moment_without_and_with_the_hole_muB": [0.27, 0.31], "correction_for_the_hole's_images_already_included_eV": 2.22}}, {"line": "Cl 2p3/2", "atom": "Cl2", "which_is": "Cl in Cl4Si2, bonded to Si", "atoms_like_it_with_itself": 4, "bond_lengths_ang": {"Si": [2.04]}, "height_over_the_clean_face's_outermost_heavy_atom_ang": 4.1, "binding_energy_eV": {"r²SCAN": 205.79, "HSE06": 205.8, "PBEsol": 205.72}, "shifts": [{"from": "free Si2Cl6's Cl bonded to Si", "eV": {"r²SCAN": -0.67, "HSE06": -0.66, "PBEsol": -0.7}, "initial-state_part_in_r²SCAN_eV": -0.14, "final-state_part_in_r²SCAN_eV": -0.53}], "in_r²SCAN": {"bader_charge_without_and_with_the_hole_e": [-0.74, 0.03], "species'_gain_of_bader_electrons_with_the_hole": 0.08, "range_of_the_like_atoms'_initial-state_shifts_from_this_one_eV": [-0.11, 0.03], "correction_for_the_hole's_images_already_included_eV": 2.38}}, {"line": "Si 2p3/2", "atom": "Si3", "which_is": "Si in Cl4Si2, bonded to 3 Cl and Si", "atoms_like_it_with_itself": 1, "bond_lengths_ang": {"Cl": [2.04, 2.04, 2.05], "Si": [2.36]}, "height_over_the_clean_face's_outermost_heavy_atom_ang": 2.1, "binding_energy_eV": {"r²SCAN": 108.38, "HSE06": 108.5, "PBEsol": 108.22}, "shifts": [{"from": "the substrate's own line", "eV": {"r²SCAN": -0.27, "HSE06": -0.19, "PBEsol": -0.19}, "initial-state_part_in_r²SCAN_eV": 0.67, "final-state_part_in_r²SCAN_eV": -0.94}, {"from": "free Si2Cl6's Si bonded to 3 Cl and Si", "eV": {"r²SCAN": -0.81, "HSE06": -0.8, "PBEsol": -0.83}, "initial-state_part_in_r²SCAN_eV": -0.13, "final-state_part_in_r²SCAN_eV": -0.68}], "in_r²SCAN": {"bader_charge_without_and_with_the_hole_e": [2.06, 1.38], "species'_gain_of_bader_electrons_with_the_hole": 0.1, "correction_for_the_hole's_images_already_included_eV": 2.27}}, {"line": "O 1s", "atom": "O4", "which_is": "surface O bonded to Si, and to Si of the species", "atoms_like_it_with_itself": 1, "bond_lengths_ang": {"Si": [1.62], "species Si": [1.62]}, "height_over_the_clean_face's_outermost_heavy_atom_ang": 0.1, "binding_energy_eV": {"r²SCAN": 537.94, "HSE06": 537.91, "PBEsol": 537.93}, "shifts": [{"from": "the substrate's own line", "eV": {"r²SCAN": -0.03, "HSE06": -0.04, "PBEsol": -0.02}, "initial-state_part_in_r²SCAN_eV": 0.3, "final-state_part_in_r²SCAN_eV": -0.33}], "in_r²SCAN": {"bader_charge_without_and_with_the_hole_e": [-1.62, -0.93], "correction_for_the_hole's_images_already_included_eV": 2.13}}], "agreement_of_the_functionals": {"shifts_whose_sign_they_agree_on": 5, "shifts_whose_sign_they_disagree_on": 0, "other_shifts_within_0.1_eV_of_zero_in_one_or_more": 1, "their_mean_span": "0.06 eV, or 8% of the shifts' mean size"}, "clean_face's_top_atoms'_binding_energies_in_r²SCAN_eV": ["O bonded to H and Si, 0.3 Å deep: 538.52", "Si bonded to 4 O, 1.4 Å deep: 108.74", "O bonded to 2 Si, 1.3 Å deep: 538.13", "Si bonded to 4 O, 1.8 Å deep: 108.64", "O bonded to 2 Si, 1.9 Å deep: 538.04", "Si bonded to 4 O, 2.3 Å deep: 108.73", "O bonded to 2 Si, 2.9 Å deep: 537.98", "Si bonded to 4 O, 2.9 Å deep: 108.63"], "structure": {"about": "In Å, with z along the outward normal. The atoms with lines are numbered, and the rest of the species and the slab's nearest atoms follow.", "cell_ang": [[12.857, 0.0, 0.0], [-2.052, 12.692, 0.0], [0.0, 0.0, 23.0]], "atoms": ["Si1 0.00 0.00 0.00", "Cl2 0.51 2.53 2.48", "Si3 0.60 2.23 0.46", "O4 -0.49 -0.15 -1.54", "Cl 2.46 2.79 -0.17", "Cl -0.81 3.40 -0.45", "Cl 1.62 -1.22 0.32", "Si -0.34 0.52 -3.01", "O 0.90 1.54 -2.94", "O -1.71 1.31 -3.36", "O -0.14 -0.64 -4.12", "H 0.52 -3.57 -1.52", "O 5.25 2.67 -1.93", "O 3.04 -3.51 -1.61", "H 2.30 5.82 -1.57", "O -2.83 4.64 -2.93", "H -3.97 2.16 -1.34", "O -0.32 4.80 -3.67", "O 2.09 3.86 -3.54", "O 2.02 -1.86 -3.36"]}, "run_times": ["the ground state of a slab in VASP, in PBEsol and then r²SCAN and then HSE06, with its answer to a field (117 atoms): 2,448 s on 16 vCPUs (AMD EPYC).", "a core hole of a slab in VASP, in PBEsol and then r²SCAN and then HSE06, 4 runs (117 atoms): 1,047 to 1,593 s each on 16 vCPUs (AMD EPYC, Intel Xeon)."]}